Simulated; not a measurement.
{"formula": "SrTe", "space_group": "Fm-3m", "property": "point defect", "of": {"defect": "Ba on Sr's site"}, "method": {"name": "r²SCAN+rVV10 supercell at one k-point, searched from several starting structures in PBEsol, corrected for its size, and set against HSE06's band edges", "program": "VASP 6.6.1, with our DFT code for the band edges and the permittivity, and pydefect 0.10.1 for the correction", "known_error": "This sort of defect wasn't checked systematically, but donors' levels deeper than 0.1 eV were 0.4 eV from measured ones on average, and anion vacancies' 0.6 eV; formation energies were 0.5 eV off for Schottky and Frenkel pairs, nearly all in halides, and a like calculation of neutral oxygen vacancies was 0.8 eV off."}, "notes": ["Charges from +2 to −2 were calculated, in a supercell of 54 atoms whose images lie 14.1 Å apart. There, at one mean-value k-point, away from Γ, VASP relaxed 16 defect structures with PBEsol, and then, with r²SCAN+rVV10, the best at each charge that the defect held. A relaxation stops, often at its first step in the second functional, once it is predicted to gain under 4 meV more in the first or 8 meV in the second, and that gain is counted. One that runs out of steps may have up to 50 meV left. The size correction (after Kumagai and Oba) uses a static permittivity of 10.2.", "An electron that might trap itself beside it wasn't sought. Only the nearest neighbours are listed, so longer bonds may be left out. HSE06 often makes so wide a gap too narrow, by a few tenths of an eV or, in the widest, by over 2 eV, so levels may lie further from one edge or both than is given, and one just inside the true gap may be missed. The edges' error also passes into the formation energies of charged states, and of those with a shallow or localised carrier.", "The remaining notes are on the crystal's structure and ground state.", "The gap in r²SCAN+rVV10 is typically 20 to 30% too narrow, by our tests.", "With spin–orbit coupling a gap in r²SCAN+rVV10 is usually too narrow, so it needn't be nearer the real one than the gap without."], "caution": "Some of these results are doubtful; see the notes after them.", "structure": {"cell": {"a": 6.666}, "sites": [["Sr", "4a", 0, 0, 0], ["Te", "4b", 0.5, 0.5, 0.5]], "relaxed_in": "r²SCAN+rVV10", "starting_structure": "a calculated one from the Materials Project"}, "values": {"host_band_gap_eV": 2.45, "stable_charges": [0], "transition_levels": [], "formation_energy_with_fermi_level_at_valence_band_top_eV": {"0": 0.22}, "formation_energy_with_fermi_level_in_mid_gap_eV": 0.22, "growth_for_these_energies": {"favours_the_defect": "most", "chemical_potentials_from_elements_at_0_K_eV": {"Ba": -4.16, "Sr": -4.01}, "in_equilibrium_with": ["solid BaTe from the Materials Project"]}}, "ground_state": {"method": "r²SCAN+rVV10", "program": "our DFT code", "energy_above_hull_meV_per_atom": 0, "magnetic_order": "none"}, "notes_on_the_results": {"notes": ["Aligned by the mean electrostatic potential, HSE06's valence-band top lies 0.26 eV below r²SCAN+rVV10's, and its conduction-band bottom 0.13 eV above r²SCAN+rVV10's, whose gap is 2.05 eV with the supercell's settings. These values leave out spin–orbit coupling, which narrows the ground state's gap by 0.27 eV. Unless it is said below, a deep level stays put while those edges move, so its depth changes by that edge's shift.", "The defect is neutral at every Fermi level, with no level in the gap.", "At a charge of 0, it has 6 Te at 3.41 Å, where Sr had 6 Te at 3.33 Å.", "With the Fermi level at the valence-band top, the formation energy is 2.06 eV at a charge of +2. By these runs that charge is never stable, and in a larger cell the defect may not keep it."]}, "run_times": {"this_property": ["Our DFT code, r²SCAN single point, 2 runs (2 atoms): 5 s (8×8×8 k-mesh) and 6 s (5×5×5 k-mesh) on 4 vCPUs (AMD EPYC).", "Our DFT code, r²SCAN single point with band energies, 4 runs (2 atoms): from 4 s (5×5×5 k-mesh, bands at 6 k-points) to 6 s (5×5×5 k-mesh, bands at 12 k-points) on 4 vCPUs (AMD EPYC), summing to 21 s.", "Our DFT code, HSE06 single point with band energies (2 atoms, 5×5×5 k-mesh, bands at 1 k-point): 5 s on 16 vCPUs (AMD EPYC).", "Our DFT code, r²SCAN DFPT Γ-point phonons, permittivity and Born charges with their ground state (2 atoms, 6×6×6 k-mesh, further k-points of its own for the field's response): 11 s on 4 vCPUs (AMD EPYC).", "pydefect, finite-size charge corrections, 14 runs: 2 to 3 s each on 4 vCPUs (AMD EPYC), summing to 41 s.", "Its runs, timed or not, include those on the perfect crystal, and any on an element, but not those behind its hull of competing phases."]}}